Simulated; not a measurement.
{"formula": "SrCuRuO5", "space_group": "C2/c", "property": "magnetic ground state among collinear orders", "method": {"name": "r²SCAN+U (U = 3 eV on Cu)", "program": "dft", "known_error": "It can choose the wrong order, or give one to a crystal that really has none, and on three antiferromagnets of divalent Cu in our tests, r²SCAN with a U made the strongest coupling 1.3 to 1.9 times the measured one. Its competing phases and elements may have used any of our builds. Put on one zero, their energies agreed within 0.13 meV per atom in nine of ten, but about one magnetic run in fifty ended in another state."}, "notes": ["The moments are spins alone, and a site's is that within a sphere whose radius is about 0.4 of its atom's shortest bond. That holds only a third to three quarters of a 4d or 5d ion's spin.", "A label such as O1 counts that element's sites, in the structure's order.", "The polarisation is averaged over about 0.1 eV."], "caution": "Some of these results are doubtful; see the notes after them.", "structure": {"cell": {"a": 6.224, "b": 9.388, "c": 7.244, "beta": 108.33}, "sites": [["Sr", "4e", 0, 0.3342, 0.25], ["Cu", "4e", 0, 0.6817, 0.25], ["Ru", "4a", 0, 0, 0], ["O", "4e", 0, 0.0652, 0.25], ["O", "8f", 0.0794, 0.1908, 0.5847], ["O", "8f", 0.1897, 0.4514, 0.9405]], "relaxed_in": "r²SCAN+U (U = 3 eV on Cu)", "starting_structure": "a calculated one from the Alexandria database"}, "values": {"magnetic_order": "ferrimagnetic", "kind_of_order_is_decided_in_this_method": true, "net_moment_μB_per_formula_unit": 1.0, "magnetisation_T": 0.12, "site_moments_μB": {"Cu": -0.55, "Ru": 0.97, "O1": 0.06, "O3": 0.07}, "spin_polarisation_at_fermi_level_percent": 100, "whole_band_gap_of_the_insulating_spin_eV": 0.7, "list_of_orders": [{"order": "the ground state's order (spins opposed in all of the Cu–Ru pairs at 3.49 Å, all at 3.53 Å, none of the Ru–Ru pairs at 3.63 Å and none of the Cu–Cu pairs at 4.16 Å)", "energy_meV_per_magnetic_atom": -63}, {"order": "spins opposed in none of the Cu–Ru pairs at 3.49 Å, all at 3.53 Å, none of the Ru–Ru pairs at 3.63 Å and all of the Cu–Cu pairs at 4.16 Å", "energy_meV_per_magnetic_atom": -50}, {"order": "spins opposed in half of the Cu–Ru pairs at 3.49 Å, half at 3.53 Å, none of the Ru–Ru pairs at 3.63 Å and all of the Cu–Cu pairs at 4.16 Å", "energy_meV_per_magnetic_atom": -32}, {"order": "spins opposed in all of the Cu–Ru pairs at 3.49 Å, half at 3.53 Å, all of the Ru–Ru pairs at 3.63 Å and half of the Cu–Cu pairs at 4.16 Å", "energy_meV_per_magnetic_atom": -25}, {"order": "parallel spins", "energy_meV_per_magnetic_atom": 0}]}, "ground_state": {"method": "r²SCAN+U", "program": "dft", "energy_above_hull_meV_per_atom": 95}, "notes_on_the_results": {"notes": ["By their coarse meshes of k-points, the list's energies can be several meV off.", "Spins are opposed in all of the Cu–Ru pairs at 3.49 Å and in all at 3.51 Å. The pairs that O bridges at over 140° are Ru–O–Ru at 3.62 Å (143°), all parallel.", "This is the lowest state found from 11 collinear starts. The list's distances and energies, per Cu or Ru atom, are from rougher runs with fewer k-points, on the structure relaxed from parallel spins. With the two compared states relaxed and with the full k-points, this state lies 65 meV per Cu or Ru atom below parallel spins. The list leaves out further states, from −24 up.", "The electrons with a U may settle in several states, and this is the lowest that a search found in this cell.", "It is a half-metal, with its gap in the minority spin.", "The crystal comes out as a metal with its U, which suits insulators: a U favours moments, and an order of charges or orbitals that would open a gap can be missed.", "The ground state leaves out spin–orbit coupling, which is strong on Ru, and can change or remove the moments, and with them the order and any gap."]}}